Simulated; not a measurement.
{"formula": "Au2TiAl", "space_group": "Fm-3m", "property": "vacancy", "of": {"defect": "Au vacancy", "charge": 0}, "method": {"name": "r²SCAN supercell, relaxed in a fixed cell", "program": "dft", "known_error": "In 25 pure metals the vacancy's energy was 0.3 eV from the measured one on average and up to 1.1 eV off; no alloy or metallic compound was checked, and of magnetic compounds only two oxides, whose O vacancies were 0.3 and 0.9 eV too high."}, "notes": ["It is in a supercell of 64 atoms that repeats every 11.1 Å.", "The values leave out spin–orbit coupling."], "structure": {"cell": {"a": 6.412}, "sites": [["Au", "8c", 0.25, 0.25, 0.25], ["Ti", "4a", 0, 0, 0], ["Al", "4b", 0.5, 0.5, 0.5]], "relaxed_in": "r²SCAN", "starting_structure": "a calculated one from the Materials Project"}, "values": {"formation_energy_with_its_atom_put_in_its_element_eV": -0.22, "the_same_with_no_atom_moved_eV": 1.09, "element_as": "fcc Au (space group Fm-3m)", "change_of_net_moment_muB": 0.0}, "ground_state": {"method": "r²SCAN", "program": "dft", "energy_above_hull_meV_per_atom": 41, "magnetic_order": "none"}, "notes_on_the_results": {"notes": ["Since its energy is below zero, the perfect crystal would give up some Au to the element.", "Relaxing moves the nearest atoms: 4 Ti by 0.98 Å inwards; 4 Al by 0.14 Å outwards; 6 Au by 0.26 Å outwards. The distances that shorten by 0.4 Å or more, to under 3.6 Å, are 6 Ti–Ti from 4.53 to 2.93 Å.", "One Au lies 7.2 Å away, about as far as the supercell reaches, yet its bond to one Au, which is 4.5 Å from the defect, goes from 3.21 to 3.39 Å. So the distortion may be that of the defect and its copies together, and a lone one's may differ. A learned potential (PET-OMat) gave DFT its first guess. It also pushed the atoms around this vacancy to look for other minima, and the lowest that it reached in that way led DFT to the form that counts. Such a search can miss a still lower one. Also relaxed: the same site from the undistorted crystal, 0.73 eV higher (its largest move is Au's 0.21 Å). That comparison is only on the relaxation's coarser k-points."]}, "run_times": {"this_property": ["The learned potential PET-OMat, relaxations of a supercell with a vacancy (63 atoms, 1 defect position): 28 s on 16 vCPUs (Intel Xeon).", "r²SCAN relaxation in a fixed cell, 2 runs (3×3×3 k-mesh, 5 steps): 35 s (64 atoms) and 50 s (63 atoms) on 16 vCPUs (Intel Xeon).", "r²SCAN single point, 3 runs (63 atoms): from 83 s (3×3×3 k-mesh, spin-polarised) to 1.8 min (6×6×6 k-mesh) on 16 vCPUs (Intel Xeon), summing to 4.5 min.", "r²SCAN single point, 4 runs: from 2 s (4 atoms, 432 k-points) to 2.6 min (63 atoms, 3×3×3 k-mesh, spin-polarised) on 4 vCPUs, summing to 4.5 min.", "r²SCAN single point (63 atoms, 3×3×3 k-mesh): 28 s on 16 vCPUs (AMD EPYC).", "r²SCAN relaxation in a fixed cell (63 atoms, 3×3×3 k-mesh, 6 steps): 69 s on 16 vCPUs (AMD EPYC).", "Together these used 2.4 vCPU-hours.", "Its runs, timed or not, include those on the perfect crystal, but not any shared ones behind its element's energy."]}}